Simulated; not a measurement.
{"formula": "Sc6WO12", "space_group": "R-3", "property": "barrier to an ion's migration", "of": {"ion": "Sc", "charge": 3, "mechanism": "vacancy", "path": "the easiest"}, "method": {"name": "r²SCAN in a supercell, on paths from nudged elastic bands in the learned potential PET-MAD", "program": "The DFT code, with UPET 0.3.1 and ASE 3.30 for the paths"}, "notes": ["The barrier is the least energy, above the lowest form of one isolated vacancy, at which the hops that were found join into an endless path. The energy to make the vacancy, its binding to other defects, and zero-point motion are left out.", "The supercell has 57 atoms and repeats every 8.7 Å, with the crystal's lattice held. The vacancy is made by removing Sc³⁺, against a uniform background charge, so no polaron goes with it. A real vacancy may take a lower charge than that.", "The potential's own values and the size corrections come from structures that the learned potential PET-MAD relaxed and DFT didn't. The potential was trained on r²SCAN, and has no notion of charge.", "Each energy has its own size correction, for the strain between the defect and its periodic copies, which the potential finds in a cell of 171 atoms. By a sum over point charges, the charge's interaction with its copies makes the barrier too high by about 1.7 eV divided by the static permittivity, which wasn't calculated.", "Fixed settings of the search for hops, unless a run says otherwise: BFGS relaxes the defect's forms to 0.015 eV/Å or for 150 steps, whichever comes first. A band starts with 5 to 9 images between its ends, and has springs of 1 eV/Å² and the improved tangent. FIRE moves it to 0.3 eV/Å or for 25 steps, and then, with its top image climbing and looser limits for the others, to 0.04 eV/Å or for 80 steps. A band that passes a resting place is split there. A top image that hasn't settled is then moved on its own, by BFGS. A hop is given up if its ends relax to other places, if over 0.12 eV/Å is left on its top image, or if an atom jumps over 2.2 Å between images. In a larger cell BFGS relaxes each form and saddle to 0.01 eV/Å or for 110 steps, with a saddle kept from moving along its band. Any band still running 120 minutes into the search is stopped, and so is any relaxation at 180 minutes.", "Fixed settings of DFT's correction of a hop: it takes up to 10 quasi-Newton steps, which start from the potential's force constants and move no atom over 0.2 Å. They end once the next is predicted to change the energy by under 0.02 eV, or 0.06 after the last that is allowed, and that change is added. A saddle whose first forces reach 0.15 eV/Å (rms) is also tested by a step off it, if any step is left.", "The values leave out spin–orbit coupling.", "The remaining notes are on the crystal's structure and ground state.", "In a wide-gap oxide of Ti, V, Nb, Ta, Mo or W, the gap in r²SCAN is typically 0 to 15% below the measured edge of absorption, by our tests."], "caution": "Some of these results are doubtful; see the notes after them.", "structure": {"cell": {"a": 9.242, "c": 8.728}, "sites": [["Sc", "18f", 0.0331, 0.2498, 0.639], ["W", "3a", 0, 0, 0], ["O", "18f", 0.0243, 0.1848, 0.8796], ["O", "18f", 0.0242, 0.2169, 0.3945]], "relaxed_in": "r²SCAN", "starting_structure": "a calculated one from the Materials Cloud three-dimensional crystals database, as copied in the data set Massive Atomic Diversity"}, "values": {"barrier_eV": 2.28, "path_crosses_the_crystal": "in all three directions", "hops_calculated_in_DFT": [{"between": "two Sc sites", "length_Å": 3.35, "saddle_above_the_lowest_form_eV": 2.28}], "neighbours_of_the_moving_ion": {"at_the_limiting_saddle": "3 O at 1.93 to 2.07 Å", "nearest_other_atom_there": "O at 2.28 Å", "nearest_O_there_had_they_not_moved": "1.74 to 1.95 Å", "nearest_O_when_it_is_on_its_lattice_site": "6 at 2.04 to 2.21 Å"}, "size_correction_in_the_barrier_eV": 0.08, "by_the_learned_potential_alone": {"barrier_eV": 2.21, "energies_along_the_limiting_hop_without_size_correction_eV": [0.02, 0.33, 1.44, 1.82, 1.92, 2.13, 1.58, 0.45, 0.02], "limiting_hop_bows_by_Å": 0.8}}, "ground_state": {"method": "r²SCAN", "program": "dft", "energy_above_hull_meV_per_atom": 0, "magnetic_order": "none"}, "notes_on_the_results": {"notes": ["The path that was followed crosses the crystal along c. With other hops, which only the potential followed here and puts no higher than the limiting one, a path crosses the crystal in all three directions.", "On the potential's vacancy and saddle, r²SCAN found forces of 0.27 eV/Å (rms). Relaxing them in r²SCAN moved atoms by up to 0.11 Å. That took 2 steps for the vacancy and 3 steps for the saddle.", "Joining hops into one network in all three directions takes 2.28 eV, by a calculation that rests partly on structures which only the potential relaxed.", "In the supercell the potential has 2.13 eV for the saddle that limits its own easiest path, and on the same structures, with no atom moved, a second potential, PET-OMat, has 2.29 eV.", "The search follows a limited number of forms and hops, and can miss a lower path. Of 6 candidate hops, 4 were followed to a saddle."]}, "run_times": {"this_property": ["The learned potential PET-MAD, relaxations and nudged elastic bands for a vacancy's hops (56 atoms, at least 4 paths, minima and saddles relaxed again with 170 atoms): 6.7 min on 16 vCPUs (Intel Xeon).", "The learned potential PET-MAD, finite-difference Hessian to precondition DFT's steps, 2 runs (56 atoms): 38 to 43 s each on 4 vCPUs (AMD EPYC).", "r²SCAN single point, 8 runs (56 atoms, 1 k-point, charged cell): 9 to 14 s each on 4 vCPUs (AMD EPYC), summing to 95 s.", "Together these used 2.0 vCPU-hours."]}}